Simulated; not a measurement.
{"formula": "Sc(TeO3)F", "space_group": "Pnna", "property": "point defect", "of": {"defect": "interstitial H"}, "method": {"name": "HSE06 supercell at one k-point, with the atoms held where r²SCAN left them after a search in PBEsol, and corrected for its size", "program": "VASP 6.6.1, with our DFT code for the band gap and the permittivities, and pydefect 0.10.1 for the correction"}, "notes": ["Only its likeliest places were calculated, so a lower one may have been missed. Only the nearest neighbours are listed, so longer bonds may be left out.", "The remaining notes are on the crystal's structure and ground state.", "The gap in r²SCAN is typically 20 to 30% too narrow, by our tests."], "caution": "Some of these results are doubtful; see the notes after them.", "structure": {"cell": {"a": 5.796, "b": 22.125, "c": 5.538}, "sites": [["Sc", "4c", 0.25, 0, 0.1776], ["Sc", "4d", 0.072, 0.25, 0.25], ["Te", "8e", 0.2067, 0.6076, 0.8046], ["O", "8e", 0.0455, 0.1606, 0.3508], ["O", "8e", 0.0561, 0.5505, 0.5948], ["O", "8e", 0.1367, 0.5608, 0.0749], ["F", "8e", 0.1849, 0.7315, 0.5019]], "relaxed_in": "r²SCAN", "starting_structure": "a measured one from the Crystallography Open Database"}, "values": {"host_band_gap_eV": 4.59, "stable_charges": [1, 0, -1], "transition_levels": [{"charges": "+1/0", "above_valence_band_eV": 3.34, "below_conduction_band_eV": 1.25}, {"charges": "0/-1", "above_valence_band_eV": 3.39, "below_conduction_band_eV": 1.2}]}, "ground_state": {"method": "r²SCAN", "program": "our DFT code", "energy_above_hull_meV_per_atom": 0, "magnetic_order": "none"}, "notes_on_the_results": {"notes": ["Charges from +1 to −1 were calculated, in a supercell of 192 atoms whose images lie 11.6 Å apart. There, at one mean-value k-point, away from Γ, VASP relaxed twelve defect structures with PBEsol, and then, with r²SCAN, the best at each charge that the defect held. A relaxation stops, often at its first step in the second functional, once it is predicted to gain under 4 meV more in the first or 8 meV in the second, and that gain is counted. One that runs out of steps may have up to 50 meV left. The size correction (after Kumagai and Oba) uses a static permittivity taken as 11.1 to 14.3 by axis. In our DFT code's perturbation theory with r²SCAN a polar vibration is too near zero in frequency to fix the permittivity, and that vibration is taken as real and very soft.", "VASP then ran HSE06 on three of the defect's structures and on the perfect cell, with the atoms held. Those are the states that were stable in r²SCAN or might become so, and the hybrid hasn't tested any other charge. The valence-band top is the perfect cell's highest level, moved by r²SCAN's step from its k-point to the true top, and the gap of 4.6 eV is HSE06's by our DFT code. These values leave out spin–orbit coupling, which narrows the ground state's gap by 0.02 eV.", "As the Fermi level rises through the gap, the defect's charge goes from +1 to 0, then −1. (+1/0) lies 3.34 eV above the valence-band top and 1.25 eV below the conduction-band bottom. (0/−1) lies 3.39 eV above the valence-band top and 1.20 eV below the conduction-band bottom.", "Counting from the valence-band top, the study from r²SCAN's energies, in the same gap, has (+1/0) at 3.19 eV; (0/−1) at 3.23 eV.", "At a charge of +1, it has 1 O at 0.99 Å. At a charge of 0, with one unpaired electron and 63% of the atoms' spin on one Te, it has 1 O at 0.97 Å. At a charge of −1, it has 1 Te at 1.69 Å.", "The charge 0 is stable by only 0.03 eV, which is within this method's error, so it may not be stable at all. HSE06 often makes so wide a gap too narrow, by a few tenths of an eV or, in the widest, by over 2 eV, so levels may lie further from one edge or both than is given, and one just inside the true gap may be missed."], "on_the_method": {"known_error": "This sort of defect wasn't checked systematically, but donors' levels deeper than 0.1 eV were 0.3 eV from measured ones on average, and anion vacancies' 0.5 eV."}}, "run_times": {"this_property": ["Our DFT code, r²SCAN single point (48 atoms, 18 k-points): 24 s on 4 vCPUs (Intel Xeon).", "Our DFT code, HSE06 single point with band energies (48 atoms, 12 k-points, bands at 1 k-point): 3.4 min on 32 vCPUs (Intel Xeon).", "Our DFT code, r²SCAN single point with band energies (48 atoms, 30 k-points, bands at 4 k-points): 24 s on 16 vCPUs (Intel Xeon).", "Our DFT code, r²SCAN DFPT Γ-point phonons, permittivity and Born charges with their ground state (48 atoms, 18 k-points, further k-points of its own for the field's response): 3.6 min on 16 vCPUs (AMD EPYC).", "pydefect, finite-size charge corrections, 14 runs: 2 to 4 s each on 4 vCPUs, summing to 39 s.", "Its runs, timed or not, include those on the perfect crystal, and the semilocal search for the defect's structures."]}}